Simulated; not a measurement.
{"formula": "Ba2As6O11", "space_group": "P1", "property": "Bader charges", "method": {"name": "r²SCAN, with Bader's analysis of the density", "program": "our DFT code", "known_error": "In our tests on over 100 crystals, our DFT code's and VASP's mean charges of an element differed by 0.01 e in the median, and by about 0.3 e at most, in perchlorates, where our DFT code's match a calculation with all the electrons."}, "notes": ["A Bader charge is not an oxidation state: in a salt it's usually smaller, and in an alloy it also counts how the atoms share the space.", "Our own script averages the atoms' charges, and gives any maximum of the density on a bond between two like atoms of a non-metal or metalloid to those atoms.", "The remaining notes are on the crystal's structure and ground state.", "The gap in r²SCAN is typically 20 to 30% too narrow, by our tests."], "structure": {"cell": {"a": 5.278, "b": 7.129, "c": 9.105, "alpha": 71.04, "beta": 86.42, "gamma": 82.83}, "sites": [["Ba", "1a", 0, 0, 0], ["Ba", "1a", 0.4692, 0.6168, 0.8624], ["As", "1a", 0.0404, 0.897, 0.5439], ["As", "1a", 0.4887, 0.7026, 0.3467], ["As", "1a", 0.499, 0.1804, 0.2658], ["As", "1a", 0.507, 0.166, 0.7059], ["As", "1a", 0.969, 0.4379, 0.1805], ["As", "1a", 0.9818, 0.4286, 0.6164], ["O", "1a", 0.1142, 0.9579, 0.7], ["O", "1a", 0.2365, 0.71, 0.2395], ["O", "1a", 0.2379, 0.2655, 0.1332], ["O", "1a", 0.2361, 0.3325, 0.7545], ["O", "1a", 0.3532, 0.7672, 0.5164], ["O", "1a", 0.5249, 0.9853, 0.881], ["O", "1a", 0.597, 0.9484, 0.2354], ["O", "1a", 0.7231, 0.3052, 0.1222], ["O", "1a", 0.7378, 0.3207, 0.753], ["O", "1a", 0.9052, 0.6612, 0.6535], ["O", "1a", 0.964, 0.62, 0.0066]], "relaxed_in": "r²SCAN", "starting_structure": "a calculated one from the Alexandria database"}, "values": {"mean_charges_e": {"Ba": 1.69, "As": 1.73, "O": -1.25}, "mean_basin_volumes_Å3": {"Ba": 24.2, "As": 17.9, "O": 15.0}}, "ground_state": {"method": "r²SCAN", "program": "our DFT code", "energy_above_hull_meV_per_atom": 0, "magnetic_order": "none"}, "run_times": {"this_property": ["Our DFT code, r²SCAN single point with Bader charges (19 atoms, 140 k-points): 22 s on 16 vCPUs (AMD EPYC)."]}}